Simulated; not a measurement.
{"formula": "ScNi2", "space_group": "Fd-3m", "property": "relaxed structure and ground state", "method": {"name": "r²SCANh", "program": "dft", "in_general": "The crystal is relaxed with density functional theory in a plane-wave PAW code, using r²SCANh, a hybrid of r²SCAN with a tenth of exact exchange, with spin. DFT starts from a learned potential's guess (PET-MAD or PET-OMat) where that lies near the starting structure, and from the starting structure too where the guess goes far. A few collinear magnetic orders are tried wherever a moment survives, and the relaxation keeps the starting symmetry unless such an order lowers it. All this is at 0 K, for perfectly ordered crystals, without zero-point energy, spin–orbit coupling, a Hubbard U or long-range dispersion forces. Here r²SCAN relaxes each crystal first and searches its magnetic orders. r²SCANh then relaxes it again on a coarser k-mesh, and its energy is corrected to the usual mesh by the change that r²SCAN shows between the two. That leaves an error of about 2 meV per atom in an insulator, and up to 20 in a metal. Where both functionals give a crystal no moments and a gap of over 0.15 eV, and r²SCAN shows that the coarser mesh displaces its structure, that is corrected in the same way.", "caveats": ["Elemental Ni's magnetic order and energy are in doubt, since its d orbitals have several states. In our tests in HSE06, a ferromagnet of lower symmetry lay 0.05 eV per atom below the cubic one that was compared."]}, "notes": ["r²SCANh began from r²SCAN's result, and ran on a coarser k-mesh. Its energy is corrected to the usual mesh by the change that r²SCAN shows between the two, which in a metal leaves it uncertain by 5 to 20 meV per atom.", "Elemental Ni's magnetic order and energy are in doubt, since its d orbitals have several states. In our tests in HSE06, a ferromagnet of lower symmetry lay 0.05 eV per atom below the cubic one that was compared."], "structure": {"origin_choice": 2, "cell": {"a": 6.842}, "sites": [["Sc", "8a", 0.125, 0.125, 0.125], ["Ni", "16d", 0.5, 0.5, 0.5]], "relaxed_in": "r²SCANh", "starting_structure": "a measured one from the Crystallography Open Database", "before_relaxation": {"space_group": "Fd-3m", "origin_choice": 2, "cell": {"a": 6.906}, "sites": [["Sc", "8a", 0.125, 0.125, 0.125], ["Ni", "16d", 0.5, 0.5, 0.5]]}}, "values": {"volume_Å3_per_atom": 13.35, "density_g_per_cm3": 6.73, "formation_energy_eV_per_atom": -0.451, "band_gap_eV": 0.0, "magnetic_order": "ferrimagnetic", "net_spin_moment_μB_per_formula_unit": 0.1, "largest_atomic_spin_moment_μB": 0.17}, "measured": ["Measured at an unlisted temperature: a = 6.906 Å (Izvestiya Akademii Nauk SSSR, Metally, page 203, 1984; COD 1522484). The relaxed volume is 2.8% smaller."], "notes_on_the_results": {"notes": ["Relaxed ScNi₂: space group Fd-3m, 6 atoms in the primitive cell, 13.35 Å³ per atom, 6.73 g/cm³", "Neighbours: Sc has 12 Ni at 2.84 Å and 4 Sc at 2.96 Å. Ni has 6 Ni at 2.42 Å and 6 Sc at 2.84 Å [icosahedron].", "Formation energy: −0.451 eV per atom, from hcp Sc (space group P6_3/mmc, ferromagnetic in the lowest state that our search found in r²SCANh, unlike the real metal; the moments lower it by about 75 meV per atom) and ferromagnetic fcc Ni (space group Fm-3m).", "Magnetism: ferrimagnetic, with a net moment of 0.10 μB per formula unit (μ₀M = 0.029 T). Spins are parallel out to 2.42 Å, and opposed in all of the Ni–Sc pairs at 2.84 Å and in none of the Sc–Sc pairs at 2.96 Å. The moments within atomic spheres, whose radii are about 0.4 of each atom's shortest bond and so grow with it, are Sc 0.17, Ni −0.15 μB. r²SCAN gives smaller moments or none. These came from a start with parallel high spins in r²SCANh, which ended 6 meV per atom below its run from r²SCAN's state, before any atom moved. Opposed spins of that size weren't tried, so they may lie lower.", "r²SCAN had relaxed the crystal to 13.38 Å³ per atom.", "Band gap (r²SCANh): none, so it is a metal."]}, "run_times": {"this_calculation": ["r²SCAN single point, 11 runs (6 atoms): from 4 s (432 k-points, light settings) to 8 s (10×10×10 k-mesh, spin-polarised) on 4 vCPUs (AMD EPYC), summing to 55 s.", "r²SCAN relaxation, 2 runs (6 atoms, 8×8×8 k-mesh, spin-polarised, 4 steps): 9 to 10 s each on 4 vCPUs (AMD EPYC).", "r²SCANh single point, 3 runs (6 atoms, 5×5×5 k-mesh): from 31 s to 81 s (both of those: spin-polarised) on 16 vCPUs, summing to 3.0 min.", "r²SCANh relaxation, 2 runs (6 atoms, 5×5×5 k-mesh): 66 s (spin-polarised, 3 steps) and 3.2 min (4 steps) on 16 vCPUs.", "Together these used 2.0 vCPU-hours."]}}